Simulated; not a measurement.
{"formula": "ScZrTe3", "space_group": "C2/m", "property": "orbital make-up of the electronic states", "method": {"name": "r²SCAN+rVV10, with Löwdin's projections of the states", "program": "our DFT code", "known_error": "In our tests on 61 crystals, our DFT code and VASP agreed within 0.05 eV on a centre and 1 point on a share nine times in ten, but another choice of orbitals often changes a share by 10 to 60% of itself, and typically moves a centre by 0.1 eV, or by 0.3 for an early metal's d and 0.7 for a metal's p."}, "notes": ["Our DFT code projects the states on free atoms' orbitals, made orthogonal by Löwdin's method, and our own script averages over energy, so counts and shares are approximate.", "A shell's centre is the mean energy of the middle 80% of its filled states, over all its element's atoms, and its marks are the means around their 10% and 90% points. Its count includes its share of the bonds, so a formally empty shell has one too.", "Energies are from the Fermi level, and states are counted down to −17 eV. A shell may have gaps between its marks, so its centre is a mean and needn't be a level. Weight in a distant band can pull a mark far out, and the centre too.", "Densities of states are of both spins, and are converged to about 5%, except beside narrow peaks and in dips. Those at the Fermi level are averaged over about 0.1 eV, so beside a steep edge they take in its tail.", "The rest of the states lies in shells that aren't named, such as most elements' outer s, or in no orbital, as between the atoms. Most metals' empty p shells aren't projected on, so their neighbours' counts and shares take in part of that weight.", "The d shell of Sc is wide enough to take in part of the neighbours' states, so its weight in the filled states and at the Fermi level can be too high.", "These states are calculated without spin–orbit coupling, which would split Te 5p."], "values": {"filled_shells": {"Sc 3d": {"electrons_per_atom": 1.8, "centre_eV": -2.97, "lower_mark_eV": null, "upper_mark_eV": -0.5}, "Zr 4d": {"electrons_per_atom": 3.0, "centre_eV": -3.13, "lower_mark_eV": null, "upper_mark_eV": -0.3}, "Te 5s": {"electrons_per_atom": 1.7, "centre_eV": -11.84, "lower_mark_eV": -12.4, "upper_mark_eV": -10.5}, "Te 5p": {"electrons_per_atom": 4.5, "centre_eV": -3.45, "lower_mark_eV": -5.1, "upper_mark_eV": -1.8}}, "states_at_the_fermi_level_per_eV_per_atom": 0.49, "mean_states_per_eV_per_atom_in_ranges_from_the_fermi_level": {"−1.5 to 0 eV": 0.21, "−0.3 to 0 eV": 0.41, "0 to 0.3 eV": 0.62, "0 to 1.5 eV": 0.96}, "shares_at_the_fermi_level_percent": {"Zr 4d": 56, "Sc 3d": 25, "Te 5p": 14, "the rest": 5}, "states_at_the_fermi_level_per_eV_per_atom_of_its_element": {"Sc 3d": 0.62, "Zr 4d": 1.39, "Te 5s": 0.002, "Te 5p": 0.11}}, "structure": {"cell": {"a": 7.049, "b": 12.272, "c": 7.079, "beta": 110.31}, "sites": [["Sc", "4g", 0, 0.1696, 0], ["Zr", "4h", 0, 0.3337, 0.5], ["Te", "4i", 0.2469, 0, 0.2483], ["Te", "8j", 0.249, 0.1594, 0.7496]], "relaxed_in": "r²SCAN+rVV10", "starting_structure": "a calculated one from the Alexandria database"}, "ground_state": {"method": "r²SCAN+rVV10", "program": "our DFT code", "energy_above_hull_meV_per_atom": 76, "magnetic_order": "none"}, "notes_on_the_results": {"notes": ["Part of Sc 3d lies far down, among the s bands, which pull its lower mark down to −7.5 eV, so that isn't given as a value.", "Part of Zr 4d lies far down, among the s bands, which pull its lower mark down to −7.7 eV, so that isn't given as a value.", "Within 1.5 eV of the Fermi level the density of states, per eV and atom and averaged over about 0.1 eV, is highest (1.71) at the upper end of that range. Within 1.5 eV of the Fermi level it is lowest (0.048) at −0.90 eV."]}, "run_times": {"this_property": ["Our DFT code, r²SCAN+rVV10 single point with density of states (10 atoms, 6×6×6 k-mesh, 1,210-point k-mesh for the density of states): 84 s on 16 vCPUs (Intel Xeon)."]}}